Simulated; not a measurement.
{"formula": "PdS", "space_group": "P4_2/m", "property": "point defect", "of": {"defect": "F on S's site"}, "method": {"name": "HSE06 supercell at one k-point, with the atoms held where r²SCAN left them after a search in PBEsol, and corrected for its size", "program": "VASP 6.6.1, with our DFT code for the band gap and the permittivities, and pydefect 0.10.1 for the correction", "known_error": "Twenty donors' levels were 0.13 eV from measured ones on average, but the eight deeper than 0.1 eV were 0.3 off and the worst 1.2."}, "notes": ["Charges from +1 to −1 were calculated, in a supercell of 64 atoms whose images lie 11.3 Å apart. There, at one mean-value k-point, away from Γ, VASP relaxed eight defect structures with PBEsol, and then, with r²SCAN, the best at each charge that the defect held. A relaxation stops, often at its first step in the second functional, once it is predicted to gain under 4 meV more in the first or 8 meV in the second, and that gain is counted. One that runs out of steps may have up to 50 meV left. The size correction (after Kumagai and Oba) uses a static permittivity of 18 to 20 by axis, from our DFT code's perturbation theory with r²SCAN. That functional gives this crystal a direct gap of only 0.29 eV, so the permittivity is a rough one, from a coarse k-mesh that avoids the points of high symmetry.", "This method can miss carriers that trap themselves on low-spin Co in its oxides, so it may miss one on Pd here, and a shallow level may in truth be deep.", "A DX centre isn't ruled out, since the search has missed that deep state of charge −1 in other such donors. Only the nearest neighbours are listed, so longer bonds may be left out.", "A shallow level's depth isn't the hybrid's own, since the model takes its mass and permittivity from the study in r²SCAN."], "caution": "Some of these results are doubtful; see the notes after them.", "values": {"host_band_gap_eV": 0.85, "stable_charges": [1, 0], "transition_levels": [{"charges": "+1/0", "above_valence_band_eV": 0.83, "below_conduction_band_eV": 0.02, "kind": "shallow donor"}]}, "structure": {"cell": {"a": 6.474, "c": 6.636}, "sites": [["Pd", "2c", 0, 0.5, 0], ["Pd", "2e", 0, 0, 0.25], ["Pd", "4j", 0.4681, 0.2573, 0], ["S", "8k", 0.193, 0.3079, 0.2287]], "relaxed_in": "r²SCAN", "starting_structure": "a measured one from the Crystallography Open Database"}, "ground_state": {"method": "r²SCAN", "program": "our DFT code", "energy_above_hull_meV_per_atom": 0, "magnetic_order": "none"}, "notes_on_the_results": {"notes": ["VASP then ran HSE06 on two of the defect's structures and on the perfect cell, with the atoms held. Those are the states that were stable in r²SCAN or might become so, and the hybrid hasn't tested any other charge. The valence-band top is the perfect cell's highest level, moved by r²SCAN's step from its k-point to the true top, and the gap of 0.9 eV is HSE06's by our DFT code.", "As the Fermi level rises through the gap, the defect's charge goes from +1 to 0. (+1/0) is shallow: no deeper state of its electron was found, and a hydrogen-like model with a calculated band mass of 0.41 free-electron masses binds it by roughly 0.016 eV. No negative state was found to be stable in the gap.", "Counting from the valence-band top, the study from r²SCAN's energies, in the same gap, has (+1/0) shallow, about 0.016 eV from the conduction-band bottom by a hydrogen-like model.", "At a charge of +1, it has 4 Pd at 2.28 to 2.39 Å, where S had 4 Pd at 2.33 to 2.36 Å.", "In HSE06 some of the charge is in a band at a charge of 0, so that state is left out.", "These further numbers aren't settled. A state at a charge of 0 isn't counted, since some of the charge is in a band. If it is counted, then by HSE06's own states, at +1 and 0, (+1/0) lies 0.15 eV inside the conduction band. The energy of so spread an electron depends on the cell. At its one k-point, the perfect crystal's lowest empty level lies 0.49 eV above the conduction-band bottom, and the electron gains up to 0.12 eV by exchange with itself.", "The remaining notes are on the crystal's structure and ground state.", "In r²SCAN, a gap as narrow as this crystal's is often half the real one, or less."]}, "run_times": {"this_property": ["Our DFT code, r²SCAN single point (16 atoms, 36 k-points): 7 s on 4 vCPUs (Intel Xeon 6975P-C).", "Our DFT code, HSE06 single point with band energies (16 atoms, 54 k-points, bands at 4 k-points): 82 s on 16 vCPUs (AMD EPYC).", "Our DFT code, HSE06 single point (16 atoms, 54 k-points): 77 s on 16 vCPUs (Intel Xeon).", "Our DFT code, r²SCAN single point with band energies (16 atoms, 5×5×5 k-mesh, bands at 4 k-points): 16 s on 4 vCPUs (Intel Xeon Platinum 8488C).", "Our DFT code, r²SCAN DFPT permittivity and Born charges with their ground state (16 atoms, 32 k-points): 11 min on 4 vCPUs (Intel Xeon Platinum 8488C).", "Our DFT code, r²SCAN DFPT Γ-point phonons with their ground state (16 atoms, 32 k-points): 68 min on 4 vCPUs (Intel Xeon Platinum 8259CL).", "pydefect, finite-size charge corrections, 8 runs: 2 s each on 4 vCPUs (AMD EPYC), summing to 16 s.", "Its runs, timed or not, include those on the perfect crystal, and the semilocal search for the defect's structures."]}}